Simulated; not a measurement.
{"formula": "KTlNiF6", "space_group": "P-31c", "property": "band gap", "method": {"name": "HSE06, without phonons or spin–orbit coupling, but for the values that name the coupling", "program": "dft", "known_error": "In our tests on 44 magnetic insulators of 3d metals, HSE06 missed the measured gap, mostly an edge of absorption, by 0.7 eV on average, and was usually too wide."}, "notes": ["The least direct gap is taken within one spin.", "Excitations within a partly filled d shell can absorb light far below this gap.", "That is with the moments along c, and is only an estimate, since a magnet's band edges may be other states in the two methods.", "The remaining notes are on the crystal's structure and ground state.", "r²SCAN+U can choose the wrong magnetic order, or give one to a crystal that really has none."], "caution": "The crystal's structure or ground state is in some doubt; see the notes after the results.", "structure": {"cell": {"a": 5.591, "c": 11.171}, "sites": [["K", "2b", 0, 0, 0], ["Tl", "2c", "1/3", "2/3", 0.25], ["Ni", "2d", "2/3", "1/3", 0.25], ["F", "12i", 0.0226, 0.3811, 0.6497]], "relaxed_in": "r²SCAN+U (U = 2.4 eV on Ni)", "starting_structure": "a calculated one from the Alexandria database"}, "values": {"band_gap_eV": 3.97, "gap_type": "between opposite spins", "valence_top_at": "L", "conduction_bottom_at": "Γ", "least_direct_gap_eV": 4.05, "least_direct_gap_at": "Γ", "band_gap_with_spin_orbit_eV": 3.96, "sizes_of_the_largest_moments_within_atomic_spheres_μB": {"Ni": 1.76}}, "ground_state": {"method": "r²SCAN+U", "program": "dft", "energy_above_hull_meV_per_atom": 38, "band_gap_eV": 3.09, "band_gap_with_spin_orbit_eV": 3.08, "magnetic_order": "ferromagnetic", "kind_of_order_is_decided_in_this_method": false}, "notes_on_the_results": {"notes": ["The valence top is in the minority spin, and the conduction bottom in the other.", "The gap with spin–orbit coupling is HSE06's, less the 0.01 eV that the coupling takes from the gap in r²SCAN+U on this structure.", "The remaining notes are on the crystal's structure and ground state.", "The magnetic order is undecided, since the lowest states are too close to rank with confidence."]}, "run_times": {"this_property": ["HSE06 single point (18 atoms, 32 k-points, spin-polarised): 57 s on 16 vCPUs (Intel Xeon)."]}}